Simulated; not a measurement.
{"formula": "C14H10N2NiO4S4", "space_group": "P-1", "property": "refractive index and optical absorption", "method": {"name": "r²SCAN+rVV10 by independent particles, moved to HSE06's gap, without excitons, local fields, phonons or spin–orbit coupling", "program": "dft"}, "notes": ["The onsets rest on HSE06's gap, which is too narrow in such crystals, and leave out excitons, which lower a real edge and so take back much of that error, or reverse it. In our two tests, that gap lay 0.3 and 0.4 eV above the measured edge of absorption.", "Coordinates of k are in the reciprocal axes of the conventional cell."], "caution": "Some of these results are doubtful; see the notes after them.", "values": {"refractive_index_at_long_wavelengths": 2.06, "electronic_permittivity": 4.34, "refractive_index_at_589_nm": 2.3, "refractive_index_at_589_nm_by_polarisation": {"at 39° from b": 1.75, "at 44° from a": 2.13, "at 57° from b": 2.98}, "birefringence_at_long_wavelengths": 0.809, "birefringence_at_589_nm": 1.229, "abbe_number": null, "onset_of_direct_absorption_at_1_per_μm_eV": 1.91, "onset_above_band_gap_eV": 0.06, "onset_of_direct_absorption_at_10_per_μm_eV": 2.83, "direct_absorption_at_589_nm_per_μm": 8.6, "efficiency_of_an_ideal_solar_cell_0.5_μm_thick_by_direct_absorption_percent": 23.6}, "structure": {"cell": {"a": 6.966, "b": 7.985, "c": 8.104, "alpha": 78.5, "beta": 69.49, "gamma": 65.38}, "sites": [["N", "2i", 0.3031, 0.6854, 0.6272], ["H", "2i", 0.0114, 0.8492, 0.5693], ["H", "2i", 0.2161, 0.275, 0.1729], ["H", "2i", 0.3875, 0.3723, 0.9578], ["H", "2i", 0.3886, 0.7526, 0.523], ["H", "2i", 0.4125, 0.482, 0.3063], ["Ni", "1a", 0, 0, 0], ["C", "2i", 0.0396, 0.3283, 0.1942], ["C", "2i", 0.0643, 0.5375, 0.9198], ["C", "2i", 0.084, 0.744, 0.6603], ["C", "2i", 0.213, 0.2067, 0.6593], ["C", "2i", 0.2949, 0.4777, 0.8776], ["C", "2i", 0.4106, 0.555, 0.7313], ["C", "2i", 0.4087, 0.0713, 0.7245], ["O", "2i", 0.248, 0.3114, 0.5304], ["O", "2i", 0.4045, 0.9303, 0.3578], ["S", "2i", 0.0445, 0.8016, 0.2233], ["S", "2i", 0.3507, 0.9336, 0.9114]], "relaxed_in": "r²SCAN+rVV10", "starting_structure": "a measured one from the Crystallography Open Database"}, "ground_state": {"method": "r²SCAN+rVV10", "program": "dft", "energy_above_hull_meV_per_atom": 225, "magnetic_order": "none"}, "notes_on_the_results": {"notes": ["The shift to HSE06's gap, of 1.18 eV, is probably set by d or f levels. It would then be false for the other transitions, and this spectrum far from the real one.", "Every transition is moved up by 1.18 eV, which makes the least direct gap 1.85 eV, as in HSE06. That is also its band gap.", "The transition across r²SCAN+rVV10's least direct gap, at the zone-boundary point k = (0.5, 0, 0.5), is weak: its Kane energy 2|p|²/m is 0.03 eV, as a mean over polarisations. The first transition at that point whose mean Kane energy is 1 eV or more lies 3.03 eV higher.", "Some polarisation reaches 1 per μm at 1.85 eV, and at 2.02 eV all of them do, a spread of 0.17 eV. The first polarisation lies at 33° from c and the last at 39° from c, 69° apart.", "Up to 9 eV, the mean ε₂, smoothed by 0.1 eV, has 5 peaks, of which the lowest in energy and the most prominent are 1.8 at 2.2 eV, 2.7 at 3.0 eV, 7.8 at 5.0 eV and 5.3 at 7.4 eV.", "Light of 589 nm lies above the direct gap, so the index there is the real part of a complex one, which we haven't tested and which can change fast with the wavelength. The mean index doesn't rise from 656 nm to 486, where it is 2.34 and 2.14, so it has no Abbe number.", "The mean indices, the absorption, its onsets and the efficiency are from n and k averaged over the three principal polarisations, whose permittivities are the eigenvalues of the complex tensor. The electronic permittivity is the mean of those eigenvalues in the static limit, and so needn't be the mean index squared. At 589 nm the three polarisations have indices of 1.85, 2.08 and 2.95, and coefficients 4πk/λ of 6.2, 2.9 and 17 per μm. The principal polarisations aren't all linear here, so their indices differ from those of linear ones, which give the birefringence. The onsets that are given for single polarisations are for linear ones, which needn't be these. Where the polarisations differ much, a real film or powder can be far from their mean, depending on its grains' size and orientation.", "Sunlight (AM1.5G) offers 18.4 mA/cm² above the band gap of 1.85 eV, of which a film 500 nm thick on a mirror, with no reflection at its front, absorbs 16.6. With only the radiative loss of a perfect absorber with that gap, a film's efficiency would be 23.6%. That is as uncertain as the absorption near the edge.", "The shift exceeds the gap that it corrects, so the strength of the absorption near the edge is uncertain.", "If this gap lies between the filled and the empty d levels of Ni, HSE06 may overstate it, since in pyrite it sets such levels over 1 eV farther apart than GW does (Zhang and Jiang, 2021, Front. Chem. 9, 747972). The onsets would then be too high, and the index too low.", "The remaining notes are on the crystal's structure and ground state.", "In our tests on crystals of molecules, so narrow a gap in r²SCAN+rVV10 was typically 40 to 50% narrower than HSE06's."], "on_the_method": {"known_error": "In our test on pyrite, in which so large a shift was set by d levels, this method put the edge of absorption over 1 eV too high."}}, "run_times": {"this_property": ["HSE06 single point with band energies (35 atoms, 48 k-points, bands at 4 k-points): 33 s on 32 vCPUs (AMD EPYC).", "r²SCAN+rVV10 single point with independent-particle optics (35 atoms, 100 k-points, 166 bands, k·p interpolation between the k-points): 39 s on 16 vCPUs (AMD EPYC).", "r²SCAN+rVV10 single point with independent-particle optics (35 atoms, 100 k-points, 1 k-point for the optics, 48 empty bands): 37 s on 16 vCPUs (AMD EPYC).", "Together these used 38 vCPU-minutes."]}}